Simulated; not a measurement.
{"series": "dissociative adsorption, as the site changes (reaction: GeCl₄(g) → GeCl₃* + Cl*; crystal: Si; face: (001)-2×1; cover of the other sites: H; site's atoms: Ge and Ge)", "what_changes": "the site", "about": "These values are gathered from the members' own records, and the series may have further members that aren't given here. A pair of members is compared in the methods that have both. The methods disagree on it if two put it in opposite orders, each by more than any stated margin, and it's otherwise too close to tell if one is within that margin. Signs are counted likewise. A percentage is null where the mean size is within the margin. Agreement between methods doesn't show that they're right.", "quantities": [{"quantity": "the barrier from the lowest earlier minimum on the surface to the saddle, in eV", "methods_and_checks": [{"for": ["at neighbouring atoms of two dimers in one row (bare Ge and bare Ge)"], "about": "Plane-wave PAW DFT on slabs in the DFT code, with no zero-point terms. A learned potential proposed the structures, r²SCAN+rVV10 converged them, and any other method is a single point on those. This sort of step missed our check against measurements. Against 3 measured activation energies of hydrides' and HCl's sticking on Si(001) and Ge(001), with zero-point terms added and the lowest of our mechanisms for each, r²SCAN+rVV10 was off by 0.33 eV on average (98% of their mean size), and too low in each. On the same structures the error was 0.26 eV (77%) in HSE06-D3(BJ), 0.21 eV (62%) in rev-vdW-DF2, 0.19 eV (57%) in RPBE. An apparent activation energy of sticking is only a rough measure of the saddle's energy from the gas. RPBE has no dispersion term, so can put a state that dispersion binds, as it does a large adsorbed molecule, far too high. The methods' agreement is therefore also counted without it."}, {"for": ["at the two atoms of one dimer (bare Ge and bare Ge)"], "about": "Plane-wave PAW DFT on slabs in the DFT code, with no zero-point terms. A learned potential proposed the structures, r²SCAN+rVV10 converged them, and any other method is a single point on those. This sort of step missed our check against measurements. Against 3 measured activation energies of hydrides' and HCl's sticking on Si(001) and Ge(001), with zero-point terms added and the lowest of our mechanisms for each, r²SCAN+rVV10 was off by 0.33 eV on average (98% of their mean size), and too low in each. On the same structures the error was 0.26 eV (77%) in HSE06-D3(BJ), 0.21 eV (62%) in rev-vdW-DF2, 0.19 eV (57%) in RPBE. An apparent activation energy of sticking is only a rough measure of the saddle's energy from the gas. RPBE has no dispersion term, so can put a state that dispersion binds, as it does a large adsorbed molecule, far too high. The methods' agreement is therefore also counted without it. A value “on a cluster” is a hybrid's on the slab, corrected to the named method on a cluster that is cut from it, and so isn't independent of that hybrid's."}], "members": [{"member": "at neighbouring atoms of two dimers in one row (bare Ge and bare Ge)", "note": "Its own record lists a doubt.", "r²SCAN+rVV10": 0.18, "HSE06-D3(BJ)": 0.23, "rev-vdW-DF2": 0.07, "RPBE": 0.39}, {"member": "at the two atoms of one dimer (bare Ge and bare Ge)", "r²SCAN+rVV10": 0.19, "HSE06-D3(BJ)": 0.2, "rev-vdW-DF2": 0.16, "RPBE": 0.26, "ωB97M-V on a cluster": 0.29}], "agreement": {"margin": 0.03, "all methods but RPBE and ωB97M-V on a cluster": {"on_each_member's_sign": {"agree": 2, "disagree": 0}, "on_each_pair's_order": {"agree": 0, "disagree": 0, "too_close_to_tell": 1}}, "all methods": {"on_each_member's_sign": {"agree": 2, "disagree": 0}, "on_each_pair's_order": {"agree": 0, "disagree": 1}}, "HSE06-D3(BJ) against r²SCAN+rVV10": {"on_each_member's_sign": {"agree": 2, "disagree": 0}, "on_each_pair's_order": {"agree": 0, "disagree": 0, "too_close_to_tell": 1}, "mean_difference": 0.03, "mean_absolute_difference_as_percent_of_the_mean_size": 16.2, "mean_absolute_difference_in_changes_between_members_as_percent_of_their_mean_size": null}, "rev-vdW-DF2 against r²SCAN+rVV10": {"on_each_member's_sign": {"agree": 2, "disagree": 0}, "on_each_pair's_order": {"agree": 0, "disagree": 0, "too_close_to_tell": 1}, "mean_difference": -0.07, "mean_absolute_difference_as_percent_of_the_mean_size": 37.8, "mean_absolute_difference_in_changes_between_members_as_percent_of_their_mean_size": null}, "RPBE against r²SCAN+rVV10": {"on_each_member's_sign": {"agree": 2, "disagree": 0}, "on_each_pair's_order": {"agree": 0, "disagree": 0, "too_close_to_tell": 1}, "mean_difference": 0.14, "mean_absolute_difference_as_percent_of_the_mean_size": 75.7, "mean_absolute_difference_in_changes_between_members_as_percent_of_their_mean_size": null}}}, {"quantity": "the largest rise on the whole way from the reactants to the products, any desorption included, in eV", "methods_and_checks": [{"for": ["at neighbouring atoms of two dimers in one row (bare Ge and bare Ge)"], "about": "Plane-wave PAW DFT on slabs in the DFT code, with no zero-point terms. A learned potential proposed the structures, r²SCAN+rVV10 converged them, and any other method is a single point on those. This sort of step missed our check against measurements. Against 3 measured activation energies of hydrides' and HCl's sticking on Si(001) and Ge(001), with zero-point terms added and the lowest of our mechanisms for each, r²SCAN+rVV10 was off by 0.33 eV on average (98% of their mean size), and too low in each. On the same structures the error was 0.26 eV (77%) in HSE06-D3(BJ), 0.21 eV (62%) in rev-vdW-DF2, 0.19 eV (57%) in RPBE. An apparent activation energy of sticking is only a rough measure of the saddle's energy from the gas. RPBE has no dispersion term, so can put a state that dispersion binds, as it does a large adsorbed molecule, far too high. The methods' agreement is therefore also counted without it."}, {"for": ["at the two atoms of one dimer (bare Ge and bare Ge)"], "about": "Plane-wave PAW DFT on slabs in the DFT code, with no zero-point terms. A learned potential proposed the structures, r²SCAN+rVV10 converged them, and any other method is a single point on those. This sort of step missed our check against measurements. Against 3 measured activation energies of hydrides' and HCl's sticking on Si(001) and Ge(001), with zero-point terms added and the lowest of our mechanisms for each, r²SCAN+rVV10 was off by 0.33 eV on average (98% of their mean size), and too low in each. On the same structures the error was 0.26 eV (77%) in HSE06-D3(BJ), 0.21 eV (62%) in rev-vdW-DF2, 0.19 eV (57%) in RPBE. An apparent activation energy of sticking is only a rough measure of the saddle's energy from the gas. RPBE has no dispersion term, so can put a state that dispersion binds, as it does a large adsorbed molecule, far too high. The methods' agreement is therefore also counted without it. A value “on a cluster” is a hybrid's on the slab, corrected to the named method on a cluster that is cut from it, and so isn't independent of that hybrid's."}], "members": [{"member": "at neighbouring atoms of two dimers in one row (bare Ge and bare Ge)", "note": "Its own record lists a doubt.", "r²SCAN+rVV10": 0.18, "HSE06-D3(BJ)": 0.23, "rev-vdW-DF2": 0.07, "RPBE": 0.61}, {"member": "at the two atoms of one dimer (bare Ge and bare Ge)", "r²SCAN+rVV10": 0.19, "HSE06-D3(BJ)": 0.2, "rev-vdW-DF2": 0.16, "RPBE": 0.47, "ωB97M-V on a cluster": 0.29}], "agreement": {"margin": 0.03, "all methods but RPBE and ωB97M-V on a cluster": {"on_each_member's_sign": {"agree": 2, "disagree": 0}, "on_each_pair's_order": {"agree": 0, "disagree": 0, "too_close_to_tell": 1}}, "all methods": {"on_each_member's_sign": {"agree": 2, "disagree": 0}, "on_each_pair's_order": {"agree": 0, "disagree": 1}}, "HSE06-D3(BJ) against r²SCAN+rVV10": {"on_each_member's_sign": {"agree": 2, "disagree": 0}, "on_each_pair's_order": {"agree": 0, "disagree": 0, "too_close_to_tell": 1}, "mean_difference": 0.03, "mean_absolute_difference_as_percent_of_the_mean_size": 16.2, "mean_absolute_difference_in_changes_between_members_as_percent_of_their_mean_size": null}, "rev-vdW-DF2 against r²SCAN+rVV10": {"on_each_member's_sign": {"agree": 2, "disagree": 0}, "on_each_pair's_order": {"agree": 0, "disagree": 0, "too_close_to_tell": 1}, "mean_difference": -0.07, "mean_absolute_difference_as_percent_of_the_mean_size": 37.8, "mean_absolute_difference_in_changes_between_members_as_percent_of_their_mean_size": null}, "RPBE against r²SCAN+rVV10": {"on_each_member's_sign": {"agree": 2, "disagree": 0}, "on_each_pair's_order": {"agree": 0, "disagree": 0, "too_close_to_tell": 1}, "mean_difference": 0.355, "mean_absolute_difference_as_percent_of_the_mean_size": 191.9, "mean_absolute_difference_in_changes_between_members_as_percent_of_their_mean_size": null}}}, {"quantity": "the saddle's energy from the gas, in eV", "methods_and_checks": [{"for": ["at neighbouring atoms of two dimers in one row (bare Ge and bare Ge)"], "about": "Plane-wave PAW DFT on slabs in the DFT code, with no zero-point terms. A learned potential proposed the structures, r²SCAN+rVV10 converged them, and any other method is a single point on those. This sort of step missed our check against measurements. Against 3 measured activation energies of hydrides' and HCl's sticking on Si(001) and Ge(001), with zero-point terms added and the lowest of our mechanisms for each, r²SCAN+rVV10 was off by 0.33 eV on average (98% of their mean size), and too low in each. On the same structures the error was 0.26 eV (77%) in HSE06-D3(BJ), 0.21 eV (62%) in rev-vdW-DF2, 0.19 eV (57%) in RPBE. An apparent activation energy of sticking is only a rough measure of the saddle's energy from the gas. RPBE has no dispersion term, so can put a state that dispersion binds, as it does a large adsorbed molecule, far too high. The methods' agreement is therefore also counted without it."}, {"for": ["at the two atoms of one dimer (bare Ge and bare Ge)"], "about": "Plane-wave PAW DFT on slabs in the DFT code, with no zero-point terms. A learned potential proposed the structures, r²SCAN+rVV10 converged them, and any other method is a single point on those. This sort of step missed our check against measurements. Against 3 measured activation energies of hydrides' and HCl's sticking on Si(001) and Ge(001), with zero-point terms added and the lowest of our mechanisms for each, r²SCAN+rVV10 was off by 0.33 eV on average (98% of their mean size), and too low in each. On the same structures the error was 0.26 eV (77%) in HSE06-D3(BJ), 0.21 eV (62%) in rev-vdW-DF2, 0.19 eV (57%) in RPBE. An apparent activation energy of sticking is only a rough measure of the saddle's energy from the gas. RPBE has no dispersion term, so can put a state that dispersion binds, as it does a large adsorbed molecule, far too high. The methods' agreement is therefore also counted without it. A value “on a cluster” is a hybrid's on the slab, corrected to the named method on a cluster that is cut from it, and so isn't independent of that hybrid's."}], "members": [{"member": "at neighbouring atoms of two dimers in one row (bare Ge and bare Ge)", "note": "Its own record lists a doubt.", "r²SCAN+rVV10": -0.19, "HSE06-D3(BJ)": -0.29, "rev-vdW-DF2": -0.31, "RPBE": 0.61}, {"member": "at the two atoms of one dimer (bare Ge and bare Ge)", "r²SCAN+rVV10": -0.25, "HSE06-D3(BJ)": -0.38, "rev-vdW-DF2": -0.26, "RPBE": 0.47, "ωB97M-V on a cluster": -0.28}], "agreement": {"margin": 0.03, "all methods but RPBE and ωB97M-V on a cluster": {"on_each_member's_sign": {"agree": 2, "disagree": 0}, "on_each_pair's_order": {"agree": 0, "disagree": 1}}, "all methods": {"on_each_member's_sign": {"agree": 0, "disagree": 2}, "on_each_pair's_order": {"agree": 0, "disagree": 1}}, "HSE06-D3(BJ) against r²SCAN+rVV10": {"on_each_member's_sign": {"agree": 2, "disagree": 0}, "on_each_pair's_order": {"agree": 1, "disagree": 0}, "mean_difference": -0.115, "mean_absolute_difference_as_percent_of_the_mean_size": 52.3, "mean_absolute_difference_in_changes_between_members_as_percent_of_their_mean_size": 50.0}, "rev-vdW-DF2 against r²SCAN+rVV10": {"on_each_member's_sign": {"agree": 2, "disagree": 0}, "on_each_pair's_order": {"agree": 0, "disagree": 1}, "mean_difference": -0.065, "mean_absolute_difference_as_percent_of_the_mean_size": 29.5, "mean_absolute_difference_in_changes_between_members_as_percent_of_their_mean_size": 183.3}, "RPBE against r²SCAN+rVV10": {"on_each_member's_sign": {"agree": 0, "disagree": 2}, "on_each_pair's_order": {"agree": 1, "disagree": 0}, "mean_difference": 0.76, "mean_absolute_difference_as_percent_of_the_mean_size": 345.5, "mean_absolute_difference_in_changes_between_members_as_percent_of_their_mean_size": 133.3}}}, {"quantity": "the adsorption energy, in eV", "methods_and_checks": [{"for": ["at neighbouring atoms of two dimers in one row (bare Ge and bare Ge)"], "about": "Plane-wave PAW DFT on slabs in the DFT code, with no zero-point terms. A learned potential proposed the structures, r²SCAN+rVV10 converged them, and any other method is a single point on those. This sort of step missed our check against measurements. Against 3 measured activation energies of hydrides' and HCl's sticking on Si(001) and Ge(001), with zero-point terms added and the lowest of our mechanisms for each, r²SCAN+rVV10 was off by 0.33 eV on average (98% of their mean size), and too low in each. On the same structures the error was 0.26 eV (77%) in HSE06-D3(BJ), 0.21 eV (62%) in rev-vdW-DF2, 0.19 eV (57%) in RPBE. An apparent activation energy of sticking is only a rough measure of the saddle's energy from the gas. RPBE has no dispersion term, so can put a state that dispersion binds, as it does a large adsorbed molecule, far too high. The methods' agreement is therefore also counted without it."}, {"for": ["at the two atoms of one dimer (bare Ge and bare Ge)"], "about": "Plane-wave PAW DFT on slabs in the DFT code, with no zero-point terms. A learned potential proposed the structures, r²SCAN+rVV10 converged them, and any other method is a single point on those. This sort of step missed our check against measurements. Against 3 measured activation energies of hydrides' and HCl's sticking on Si(001) and Ge(001), with zero-point terms added and the lowest of our mechanisms for each, r²SCAN+rVV10 was off by 0.33 eV on average (98% of their mean size), and too low in each. On the same structures the error was 0.26 eV (77%) in HSE06-D3(BJ), 0.21 eV (62%) in rev-vdW-DF2, 0.19 eV (57%) in RPBE. An apparent activation energy of sticking is only a rough measure of the saddle's energy from the gas. RPBE has no dispersion term, so can put a state that dispersion binds, as it does a large adsorbed molecule, far too high. The methods' agreement is therefore also counted without it. A value “on a cluster” is a hybrid's on the slab, corrected to the named method on a cluster that is cut from it, and so isn't independent of that hybrid's."}], "members": [{"member": "at neighbouring atoms of two dimers in one row (bare Ge and bare Ge)", "note": "Its own record lists a doubt.", "r²SCAN+rVV10": -0.37, "HSE06-D3(BJ)": -0.52, "rev-vdW-DF2": -0.38, "RPBE": 0.22}, {"member": "at the two atoms of one dimer (bare Ge and bare Ge)", "r²SCAN+rVV10": -0.44, "HSE06-D3(BJ)": -0.58, "rev-vdW-DF2": -0.43, "RPBE": 0.21, "ωB97M-V on a cluster": -0.57}], "agreement": {"margin": 0.03, "all methods but RPBE and ωB97M-V on a cluster": {"on_each_member's_sign": {"agree": 2, "disagree": 0}, "on_each_pair's_order": {"agree": 1, "disagree": 0}}, "all methods": {"on_each_member's_sign": {"agree": 0, "disagree": 2}, "on_each_pair's_order": {"agree": 0, "disagree": 0, "too_close_to_tell": 1}}, "HSE06-D3(BJ) against r²SCAN+rVV10": {"on_each_member's_sign": {"agree": 2, "disagree": 0}, "on_each_pair's_order": {"agree": 1, "disagree": 0}, "mean_difference": -0.145, "mean_absolute_difference_as_percent_of_the_mean_size": 35.8, "mean_absolute_difference_in_changes_between_members_as_percent_of_their_mean_size": 14.3}, "rev-vdW-DF2 against r²SCAN+rVV10": {"on_each_member's_sign": {"agree": 2, "disagree": 0}, "on_each_pair's_order": {"agree": 1, "disagree": 0}, "mean_difference": 0.0, "mean_absolute_difference_as_percent_of_the_mean_size": 2.5, "mean_absolute_difference_in_changes_between_members_as_percent_of_their_mean_size": 28.6}, "RPBE against r²SCAN+rVV10": {"on_each_member's_sign": {"agree": 0, "disagree": 2}, "on_each_pair's_order": {"agree": 0, "disagree": 0, "too_close_to_tell": 1}, "mean_difference": 0.62, "mean_absolute_difference_as_percent_of_the_mean_size": 153.1, "mean_absolute_difference_in_changes_between_members_as_percent_of_their_mean_size": 85.7}}}, {"quantity": "the reaction energy, in eV", "methods_and_checks": [{"for": ["at neighbouring atoms of two dimers in one row (bare Ge and bare Ge)"], "about": "Plane-wave PAW DFT on slabs in the DFT code, with no zero-point terms. A learned potential proposed the structures, r²SCAN+rVV10 converged them, and any other method is a single point on those. This sort of step missed our check against measurements. Against 3 measured activation energies of hydrides' and HCl's sticking on Si(001) and Ge(001), with zero-point terms added and the lowest of our mechanisms for each, r²SCAN+rVV10 was off by 0.33 eV on average (98% of their mean size), and too low in each. On the same structures the error was 0.26 eV (77%) in HSE06-D3(BJ), 0.21 eV (62%) in rev-vdW-DF2, 0.19 eV (57%) in RPBE. An apparent activation energy of sticking is only a rough measure of the saddle's energy from the gas. RPBE has no dispersion term, so can put a state that dispersion binds, as it does a large adsorbed molecule, far too high. The methods' agreement is therefore also counted without it."}, {"for": ["at the two atoms of one dimer (bare Ge and bare Ge)"], "about": "Plane-wave PAW DFT on slabs in the DFT code, with no zero-point terms. A learned potential proposed the structures, r²SCAN+rVV10 converged them, and any other method is a single point on those. This sort of step missed our check against measurements. Against 3 measured activation energies of hydrides' and HCl's sticking on Si(001) and Ge(001), with zero-point terms added and the lowest of our mechanisms for each, r²SCAN+rVV10 was off by 0.33 eV on average (98% of their mean size), and too low in each. On the same structures the error was 0.26 eV (77%) in HSE06-D3(BJ), 0.21 eV (62%) in rev-vdW-DF2, 0.19 eV (57%) in RPBE. An apparent activation energy of sticking is only a rough measure of the saddle's energy from the gas. RPBE has no dispersion term, so can put a state that dispersion binds, as it does a large adsorbed molecule, far too high. The methods' agreement is therefore also counted without it. A value “on a cluster” is a hybrid's on the slab, corrected to the named method on a cluster that is cut from it, and so isn't independent of that hybrid's."}], "members": [{"member": "at neighbouring atoms of two dimers in one row (bare Ge and bare Ge)", "note": "Its own record lists a doubt.", "r²SCAN+rVV10": -2.67, "HSE06-D3(BJ)": -2.95, "rev-vdW-DF2": -2.63, "RPBE": -1.7}, {"member": "at the two atoms of one dimer (bare Ge and bare Ge)", "r²SCAN+rVV10": -2.57, "HSE06-D3(BJ)": -2.81, "rev-vdW-DF2": -2.36, "RPBE": -1.4, "ωB97M-V on a cluster": -2.74}], "agreement": {"margin": 0.03, "all methods but RPBE and ωB97M-V on a cluster": {"on_each_member's_sign": {"agree": 2, "disagree": 0}, "on_each_pair's_order": {"agree": 1, "disagree": 0}}, "all methods": {"on_each_member's_sign": {"agree": 2, "disagree": 0}, "on_each_pair's_order": {"agree": 1, "disagree": 0}}, "HSE06-D3(BJ) against r²SCAN+rVV10": {"on_each_member's_sign": {"agree": 2, "disagree": 0}, "on_each_pair's_order": {"agree": 1, "disagree": 0}, "mean_difference": -0.26, "mean_absolute_difference_as_percent_of_the_mean_size": 9.9, "mean_absolute_difference_in_changes_between_members_as_percent_of_their_mean_size": 40.0}, "rev-vdW-DF2 against r²SCAN+rVV10": {"on_each_member's_sign": {"agree": 2, "disagree": 0}, "on_each_pair's_order": {"agree": 1, "disagree": 0}, "mean_difference": 0.125, "mean_absolute_difference_as_percent_of_the_mean_size": 4.8, "mean_absolute_difference_in_changes_between_members_as_percent_of_their_mean_size": 170.0}, "RPBE against r²SCAN+rVV10": {"on_each_member's_sign": {"agree": 2, "disagree": 0}, "on_each_pair's_order": {"agree": 1, "disagree": 0}, "mean_difference": 1.07, "mean_absolute_difference_as_percent_of_the_mean_size": 40.8, "mean_absolute_difference_in_changes_between_members_as_percent_of_their_mean_size": 200.0}}}]}